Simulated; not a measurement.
{"series": "dissociative adsorption, as the crystal changes (reaction: GeH₄(g) → GeH₃* + H*; face: (001)-2×1; cover of the other sites: none; site: neighbouring atoms of two dimers in one row)", "what_changes": "the crystal", "about": "These values are gathered from the members' own records, and the series may have further members that aren't given here. A pair of members is compared in the methods that have both. The methods disagree on it if two put it in opposite orders, each by more than any stated margin, and it's otherwise too close to tell if one is within that margin. Signs are counted likewise. A percentage is null where the mean size is within the margin. Agreement between methods doesn't show that they're right.", "quantities": [{"quantity": "the barrier from the lowest earlier minimum on the surface to the saddle, in eV", "methods_and_checks": ["Plane-wave PAW DFT on slabs in the DFT code, with no zero-point terms. A learned potential proposed the structures, r²SCAN+rVV10 converged them, and any other method is a single point on those. This sort of step missed our check against measurements. Against 3 measured activation energies of hydrides' and HCl's sticking on Si(001) and Ge(001), with zero-point terms added and the lowest of our mechanisms for each, r²SCAN+rVV10 was off by 0.33 eV on average (98% of their mean size), and too low in each. On the same structures the error was 0.26 eV (77%) in HSE06-D3(BJ), 0.21 eV (62%) in rev-vdW-DF2, 0.19 eV (57%) in RPBE. An apparent activation energy of sticking is only a rough measure of the saddle's energy from the gas. RPBE has no dispersion term, so can put a state that dispersion binds, as it does a large adsorbed molecule, far too high. The methods' agreement is therefore also counted without it."], "members": [{"member": "Ge, at neighbouring atoms of two dimers in one row (bare Ge and bare Ge)", "r²SCAN+rVV10": 0.63, "HSE06-D3(BJ)": 0.73, "rev-vdW-DF2": 0.6, "RPBE": 0.49}, {"member": "Si, at neighbouring atoms of two dimers in one row (bare Si and bare Si)", "note": "Its own record lists a doubt.", "r²SCAN+rVV10": 0.33, "HSE06-D3(BJ)": 0.39, "rev-vdW-DF2": 0.31, "RPBE": 0.4}], "agreement": {"margin": 0.03, "all methods but RPBE": {"on_each_member's_sign": {"agree": 2, "disagree": 0}, "on_each_pair's_order": {"agree": 1, "disagree": 0}}, "all methods": {"on_each_member's_sign": {"agree": 2, "disagree": 0}, "on_each_pair's_order": {"agree": 1, "disagree": 0}}, "HSE06-D3(BJ) against r²SCAN+rVV10": {"on_each_member's_sign": {"agree": 2, "disagree": 0}, "on_each_pair's_order": {"agree": 1, "disagree": 0}, "mean_difference": 0.08, "mean_absolute_difference_as_percent_of_the_mean_size": 16.7, "mean_absolute_difference_in_changes_between_members_as_percent_of_their_mean_size": 13.3}, "rev-vdW-DF2 against r²SCAN+rVV10": {"on_each_member's_sign": {"agree": 2, "disagree": 0}, "on_each_pair's_order": {"agree": 1, "disagree": 0}, "mean_difference": -0.025, "mean_absolute_difference_as_percent_of_the_mean_size": 5.2, "mean_absolute_difference_in_changes_between_members_as_percent_of_their_mean_size": 3.3}, "RPBE against r²SCAN+rVV10": {"on_each_member's_sign": {"agree": 2, "disagree": 0}, "on_each_pair's_order": {"agree": 1, "disagree": 0}, "mean_difference": -0.035, "mean_absolute_difference_as_percent_of_the_mean_size": 21.9, "mean_absolute_difference_in_changes_between_members_as_percent_of_their_mean_size": 70.0}}}, {"quantity": "the largest rise on the whole way from the reactants to the products, any desorption included, in eV", "methods_and_checks": ["Plane-wave PAW DFT on slabs in the DFT code, with no zero-point terms. A learned potential proposed the structures, r²SCAN+rVV10 converged them, and any other method is a single point on those. This sort of step missed our check against measurements. Against 3 measured activation energies of hydrides' and HCl's sticking on Si(001) and Ge(001), with zero-point terms added and the lowest of our mechanisms for each, r²SCAN+rVV10 was off by 0.33 eV on average (98% of their mean size), and too low in each. On the same structures the error was 0.26 eV (77%) in HSE06-D3(BJ), 0.21 eV (62%) in rev-vdW-DF2, 0.19 eV (57%) in RPBE. An apparent activation energy of sticking is only a rough measure of the saddle's energy from the gas. RPBE has no dispersion term, so can put a state that dispersion binds, as it does a large adsorbed molecule, far too high. The methods' agreement is therefore also counted without it."], "members": [{"member": "Ge, at neighbouring atoms of two dimers in one row (bare Ge and bare Ge)", "r²SCAN+rVV10": 0.63, "HSE06-D3(BJ)": 0.73, "rev-vdW-DF2": 0.6, "RPBE": 0.67}, {"member": "Si, at neighbouring atoms of two dimers in one row (bare Si and bare Si)", "note": "Its own record lists a doubt.", "r²SCAN+rVV10": 0.33, "HSE06-D3(BJ)": 0.39, "rev-vdW-DF2": 0.31, "RPBE": 0.4}], "agreement": {"margin": 0.03, "all methods but RPBE": {"on_each_member's_sign": {"agree": 2, "disagree": 0}, "on_each_pair's_order": {"agree": 1, "disagree": 0}}, "all methods": {"on_each_member's_sign": {"agree": 2, "disagree": 0}, "on_each_pair's_order": {"agree": 1, "disagree": 0}}, "HSE06-D3(BJ) against r²SCAN+rVV10": {"on_each_member's_sign": {"agree": 2, "disagree": 0}, "on_each_pair's_order": {"agree": 1, "disagree": 0}, "mean_difference": 0.08, "mean_absolute_difference_as_percent_of_the_mean_size": 16.7, "mean_absolute_difference_in_changes_between_members_as_percent_of_their_mean_size": 13.3}, "rev-vdW-DF2 against r²SCAN+rVV10": {"on_each_member's_sign": {"agree": 2, "disagree": 0}, "on_each_pair's_order": {"agree": 1, "disagree": 0}, "mean_difference": -0.025, "mean_absolute_difference_as_percent_of_the_mean_size": 5.2, "mean_absolute_difference_in_changes_between_members_as_percent_of_their_mean_size": 3.3}, "RPBE against r²SCAN+rVV10": {"on_each_member's_sign": {"agree": 2, "disagree": 0}, "on_each_pair's_order": {"agree": 1, "disagree": 0}, "mean_difference": 0.055, "mean_absolute_difference_as_percent_of_the_mean_size": 11.5, "mean_absolute_difference_in_changes_between_members_as_percent_of_their_mean_size": 10.0}}}, {"quantity": "the saddle's energy from the gas, in eV", "methods_and_checks": ["Plane-wave PAW DFT on slabs in the DFT code, with no zero-point terms. A learned potential proposed the structures, r²SCAN+rVV10 converged them, and any other method is a single point on those. This sort of step missed our check against measurements. Against 3 measured activation energies of hydrides' and HCl's sticking on Si(001) and Ge(001), with zero-point terms added and the lowest of our mechanisms for each, r²SCAN+rVV10 was off by 0.33 eV on average (98% of their mean size), and too low in each. On the same structures the error was 0.26 eV (77%) in HSE06-D3(BJ), 0.21 eV (62%) in rev-vdW-DF2, 0.19 eV (57%) in RPBE. An apparent activation energy of sticking is only a rough measure of the saddle's energy from the gas. RPBE has no dispersion term, so can put a state that dispersion binds, as it does a large adsorbed molecule, far too high. The methods' agreement is therefore also counted without it."], "members": [{"member": "Ge, at neighbouring atoms of two dimers in one row (bare Ge and bare Ge)", "r²SCAN+rVV10": 0.23, "HSE06-D3(BJ)": 0.24, "rev-vdW-DF2": 0.29, "RPBE": 0.67}, {"member": "Si, at neighbouring atoms of two dimers in one row (bare Si and bare Si)", "note": "Its own record lists a doubt.", "r²SCAN+rVV10": -0.12, "HSE06-D3(BJ)": -0.14, "rev-vdW-DF2": -0.09, "RPBE": 0.36}], "agreement": {"margin": 0.03, "all methods but RPBE": {"on_each_member's_sign": {"agree": 2, "disagree": 0}, "on_each_pair's_order": {"agree": 1, "disagree": 0}}, "all methods": {"on_each_member's_sign": {"agree": 1, "disagree": 1}, "on_each_pair's_order": {"agree": 1, "disagree": 0}}, "HSE06-D3(BJ) against r²SCAN+rVV10": {"on_each_member's_sign": {"agree": 2, "disagree": 0}, "on_each_pair's_order": {"agree": 1, "disagree": 0}, "mean_difference": -0.005, "mean_absolute_difference_as_percent_of_the_mean_size": 8.6, "mean_absolute_difference_in_changes_between_members_as_percent_of_their_mean_size": 8.6}, "rev-vdW-DF2 against r²SCAN+rVV10": {"on_each_member's_sign": {"agree": 2, "disagree": 0}, "on_each_pair's_order": {"agree": 1, "disagree": 0}, "mean_difference": 0.045, "mean_absolute_difference_as_percent_of_the_mean_size": 25.7, "mean_absolute_difference_in_changes_between_members_as_percent_of_their_mean_size": 8.6}, "RPBE against r²SCAN+rVV10": {"on_each_member's_sign": {"agree": 1, "disagree": 1}, "on_each_pair's_order": {"agree": 1, "disagree": 0}, "mean_difference": 0.46, "mean_absolute_difference_as_percent_of_the_mean_size": 262.9, "mean_absolute_difference_in_changes_between_members_as_percent_of_their_mean_size": 11.4}}}, {"quantity": "the adsorption energy, in eV", "methods_and_checks": ["Plane-wave PAW DFT on slabs in the DFT code, with no zero-point terms. A learned potential proposed the structures, r²SCAN+rVV10 converged them, and any other method is a single point on those. This sort of step missed our check against measurements. Against 3 measured activation energies of hydrides' and HCl's sticking on Si(001) and Ge(001), with zero-point terms added and the lowest of our mechanisms for each, r²SCAN+rVV10 was off by 0.33 eV on average (98% of their mean size), and too low in each. On the same structures the error was 0.26 eV (77%) in HSE06-D3(BJ), 0.21 eV (62%) in rev-vdW-DF2, 0.19 eV (57%) in RPBE. An apparent activation energy of sticking is only a rough measure of the saddle's energy from the gas. RPBE has no dispersion term, so can put a state that dispersion binds, as it does a large adsorbed molecule, far too high. The methods' agreement is therefore also counted without it."], "members": [{"member": "Ge, at neighbouring atoms of two dimers in one row (bare Ge and bare Ge)", "r²SCAN+rVV10": -0.4, "HSE06-D3(BJ)": -0.5, "rev-vdW-DF2": -0.31, "RPBE": 0.18}, {"member": "Si, at neighbouring atoms of two dimers in one row (bare Si and bare Si)", "note": "Its own record lists a doubt.", "r²SCAN+rVV10": -0.45, "HSE06-D3(BJ)": -0.54, "rev-vdW-DF2": -0.4, "RPBE": -0.04}], "agreement": {"margin": 0.03, "all methods but RPBE": {"on_each_member's_sign": {"agree": 2, "disagree": 0}, "on_each_pair's_order": {"agree": 1, "disagree": 0}}, "all methods": {"on_each_member's_sign": {"agree": 1, "disagree": 1}, "on_each_pair's_order": {"agree": 1, "disagree": 0}}, "HSE06-D3(BJ) against r²SCAN+rVV10": {"on_each_member's_sign": {"agree": 2, "disagree": 0}, "on_each_pair's_order": {"agree": 1, "disagree": 0}, "mean_difference": -0.095, "mean_absolute_difference_as_percent_of_the_mean_size": 22.4, "mean_absolute_difference_in_changes_between_members_as_percent_of_their_mean_size": 20.0}, "rev-vdW-DF2 against r²SCAN+rVV10": {"on_each_member's_sign": {"agree": 2, "disagree": 0}, "on_each_pair's_order": {"agree": 1, "disagree": 0}, "mean_difference": 0.07, "mean_absolute_difference_as_percent_of_the_mean_size": 16.5, "mean_absolute_difference_in_changes_between_members_as_percent_of_their_mean_size": 80.0}, "RPBE against r²SCAN+rVV10": {"on_each_member's_sign": {"agree": 1, "disagree": 1}, "on_each_pair's_order": {"agree": 1, "disagree": 0}, "mean_difference": 0.495, "mean_absolute_difference_as_percent_of_the_mean_size": 116.5, "mean_absolute_difference_in_changes_between_members_as_percent_of_their_mean_size": 340.0}}}, {"quantity": "the reaction energy, in eV", "methods_and_checks": ["Plane-wave PAW DFT on slabs in the DFT code, with no zero-point terms. A learned potential proposed the structures, r²SCAN+rVV10 converged them, and any other method is a single point on those. This sort of step missed our check against measurements. Against 3 measured activation energies of hydrides' and HCl's sticking on Si(001) and Ge(001), with zero-point terms added and the lowest of our mechanisms for each, r²SCAN+rVV10 was off by 0.33 eV on average (98% of their mean size), and too low in each. On the same structures the error was 0.26 eV (77%) in HSE06-D3(BJ), 0.21 eV (62%) in rev-vdW-DF2, 0.19 eV (57%) in RPBE. An apparent activation energy of sticking is only a rough measure of the saddle's energy from the gas. RPBE has no dispersion term, so can put a state that dispersion binds, as it does a large adsorbed molecule, far too high. The methods' agreement is therefore also counted without it."], "members": [{"member": "Ge, at neighbouring atoms of two dimers in one row (bare Ge and bare Ge)", "r²SCAN+rVV10": -1.46, "HSE06-D3(BJ)": -1.49, "rev-vdW-DF2": -1.12, "RPBE": -0.77}, {"member": "Si, at neighbouring atoms of two dimers in one row (bare Si and bare Si)", "note": "Its own record lists a doubt.", "r²SCAN+rVV10": -2.28, "HSE06-D3(BJ)": -2.29, "rev-vdW-DF2": -1.86, "RPBE": -1.48}], "agreement": {"margin": 0.03, "all methods but RPBE": {"on_each_member's_sign": {"agree": 2, "disagree": 0}, "on_each_pair's_order": {"agree": 1, "disagree": 0}}, "all methods": {"on_each_member's_sign": {"agree": 2, "disagree": 0}, "on_each_pair's_order": {"agree": 1, "disagree": 0}}, "HSE06-D3(BJ) against r²SCAN+rVV10": {"on_each_member's_sign": {"agree": 2, "disagree": 0}, "on_each_pair's_order": {"agree": 1, "disagree": 0}, "mean_difference": -0.02, "mean_absolute_difference_as_percent_of_the_mean_size": 1.1, "mean_absolute_difference_in_changes_between_members_as_percent_of_their_mean_size": 2.4}, "rev-vdW-DF2 against r²SCAN+rVV10": {"on_each_member's_sign": {"agree": 2, "disagree": 0}, "on_each_pair's_order": {"agree": 1, "disagree": 0}, "mean_difference": 0.38, "mean_absolute_difference_as_percent_of_the_mean_size": 20.3, "mean_absolute_difference_in_changes_between_members_as_percent_of_their_mean_size": 9.8}, "RPBE against r²SCAN+rVV10": {"on_each_member's_sign": {"agree": 2, "disagree": 0}, "on_each_pair's_order": {"agree": 1, "disagree": 0}, "mean_difference": 0.745, "mean_absolute_difference_as_percent_of_the_mean_size": 39.8, "mean_absolute_difference_in_changes_between_members_as_percent_of_their_mean_size": 13.4}}}]}